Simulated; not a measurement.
{"material": "amorphous Sr₀.₇Si₀.₃O₀.₇₉N₀.₃₄ on GaN", "family": "amorphous insulators on GaN and silicon carbide", "design": {"channel": "GaN", "host": "Sr", "guest": "Si", "share": 0.3, "nitrogen": 0.3}, "what": "one periodic stack of amorphous Sr₀.₇Si₀.₃O₀.₇₉N₀.₃₄ and GaN(0001), with two interfaces", "formula": "Ga120Sr37H18N140O48Si16", "method": "Quenched from the melt with the learned potential PET-MAD, and partly relaxed in r²SCAN with the channel's inner planes held. The barriers use this stack's line-up, HSE06 edges for the channel, and dielectric-dependent PBE0 edges for the vibrating glass. The channel is two mirrored halves, whose backs are capped with hydrogen and face each other across a gap.", "check_against_measurements": {"summary": "Barriers for holes were compared with 18 photoemission values from three groups, mostly of simple oxides on GaN. A change of insulator within one group's values was 0.63 eV off, against 1.03 eV for predicting no change, but among the metal oxides alone it was hardly better than predicting no change. Barriers for electrons failed the same check (1.6 eV off, no better than no change), and oxynitrides, the interface's own dipole and the other properties are unchecked.", "properties": {"barrier for holes": {"bar": "missed, with an error in a change of 0.63 eV, where 0.5 was allowed and predicting no change gives 1.03", "least_change_taken_as_resolved": "0.65 eV"}}, "failed": {"barrier for electrons": "an error in a change of 1.63 eV, against a bar of 0.50 and 1.60 for predicting no change"}}, "known_limit": "Against 12 measured cases on GaN and SiC, ten of this method's conduction edges were within about 0.8 eV, as often high as low. MgO's was about 3 eV too low, and that of an oxide of Al and Ti 1.5 eV too high. So a change in the barrier for electrons between insulators was no better than predicting none.", "caveats": ["By our own rule, a cell is partly crystallised if its cations' strongest Bragg peak is over half a perfect crystal's. Glassy ones have 0.15 to 0.4 of it, and some lie between.", "The hybrid's gaps of these glasses can miss those of real films by about 2 eV either way. Silica's is 9.9 eV against a measured 8.9 (Afanas'ev and Stesmans, 2000), and MgO's barriers on GaN are 2.3 eV for holes and 0.1 for electrons, against a measured 1.2 and 2.8 (Supardan and colleagues, 2019)."], "quench_ps": 13.8, "partly_crystallised": false, "strongest_bragg_peak_of_the_cations": 0.27, "barriers_ev": {"electrons": null, "holes": null}, "r2scan_gap_at_one_k_point_ev": 0.035, "largest_force_left_ev_angstrom": 0.591, "structure_from_learned_potential": {"lattice_angstrom": [[9.567, 5.524, 0.0], [-9.567, 5.524, 0.0], [0.0, 0.0, 49.978]], "sites_fractional": [["Ga", 0.9944, 0.496, 0.5617], ["Ga", 0.156, 0.8246, 0.5629], ["Ga", 0.997, 0.9947, 0.5597], ["Ga", 0.1635, 0.3357, 0.5595], ["Ga", 0.3398, 0.6904, 0.562], ["Ga", 0.3341, 0.1686, 0.5504], ["Ga", 0.5055, 0.5117, 0.5613], ["Ga", 0.6684, 0.8373, 0.5625], ["Ga", 0.4811, 0.9757, 0.56], ["Ga", 0.6488, 0.3191, 0.5659], ["Ga", 0.8273, 0.6648, 0.5642], ["Ga", 0.8288, 0.1628, 0.5589], ["N", 0.1607, 0.6625, 0.5491], ["N", 0.3238, 0.9949, 0.5485], ["N", 0.1644, 0.1679, 0.5486], ["N", 0.3328, 0.5087, 0.5519], ["N", 0.5068, 0.8316, 0.5452], ["N", 0.4993, 0.3401, 0.5486], ["N", 0.6697, 0.6705, 0.5482], ["N", 0.8357, 0.0013, 0.548], ["N", 0.6539, 0.1559, 0.5508], ["N", 0.822, 0.491, 0.5522], ["N", 0.9946, 0.8271, 0.5484], ["N", 0.9957, 0.332, 0.5477], ["Ga", 0.1659, 0.6657, 0.5096], ["Ga", 0.332, 0.9957, 0.508], ["Ga", 0.1631, 0.1663, 0.5078], ["Ga", 0.3345, 0.5029, 0.5099], ["Ga", 0.5016, 0.8326, 0.5078], ["Ga", 0.5045, 0.3383, 0.5084], ["Ga", 0.6686, 0.6688, 0.5095], ["Ga", 0.8322, 0.9989, 0.5089], ["Ga", 0.6646, 0.1656, 0.51], ["Ga", 0.8318, 0.4996, 0.5108], ["Ga", 0.9989, 0.8312, 0.5095], ["Ga", 0.9989, 0.3338, 0.5086], ["N", 0.0, 0.5, 0.4966], ["N", 0.1667, 0.8333, 0.4966], ["N", 0.0, 0.0, 0.4966], ["N", 0.1667, 0.3333, 0.4966], ["N", 0.3333, 0.6667, 0.4966], ["N", 0.3333, 0.1667, 0.4966], ["N", 0.5, 0.5, 0.4966], ["N", 0.6667, 0.8333, 0.4966], ["N", 0.5, 0.0, 0.4966], ["N", 0.6667, 0.3333, 0.4966], ["N", 0.8333, 0.6667, 0.4966], ["N", 0.8333, 0.1667, 0.4966], ["Ga", 0.0, 0.5, 0.4575], ["Ga", 0.1667, 0.8333, 0.4575], ["Ga", 0.0, 0.0, 0.4575], ["Ga", 0.1667, 0.3333, 0.4575], ["Ga", 0.3333, 0.6667, 0.4575], ["Ga", 0.3333, 0.1667, 0.4575], ["Ga", 0.5, 0.5, 0.4575], ["Ga", 0.6667, 0.8333, 0.4575], ["Ga", 0.5, 0.0, 0.4575], ["Ga", 0.6667, 0.3333, 0.4575], ["Ga", 0.8333, 0.6667, 0.4575], ["Ga", 0.8333, 0.1667, 0.4575], ["N", 0.1667, 0.6667, 0.4447], ["N", 0.3333, 1.0, 0.4447], ["N", 0.1667, 0.1667, 0.4447], ["N", 0.3333, 0.5, 0.4447], ["N", 0.5, 0.8333, 0.4447], ["N", 0.5, 0.3333, 0.4447], ["N", 0.6667, 0.6667, 0.4447], ["N", 0.8333, 1.0, 0.4447], ["N", 0.6667, 0.1667, 0.4447], ["N", 0.8333, 0.5, 0.4447], ["N", 0.0, 0.8333, 0.4447], ["N", 1.0, 0.3333, 0.4447], ["Ga", 0.1667, 0.6667, 0.4055], ["Ga", 0.3333, 1.0, 0.4055], ["Ga", 0.1667, 0.1667, 0.4055], ["Ga", 0.3333, 0.5, 0.4055], ["Ga", 0.5, 0.8333, 0.4055], ["Ga", 0.5, 0.3333, 0.4055], ["Ga", 0.6667, 0.6667, 0.4055], ["Ga", 0.8333, 1.0, 0.4055], ["Ga", 0.6667, 0.1667, 0.4055], ["Ga", 0.8333, 0.5, 0.4055], ["Ga", 0.0, 0.8333, 0.4055], ["Ga", 1.0, 0.3333, 0.4055], ["N", 0.0, 0.5, 0.3927], ["N", 0.1667, 0.8333, 0.3927], ["N", 0.0, 0.0, 0.3927], ["N", 0.1667, 0.3333, 0.3927], ["N", 0.3333, 0.6667, 0.3927], ["N", 0.3333, 0.1667, 0.3927], ["N", 0.5, 0.5, 0.3927], ["N", 0.6667, 0.8333, 0.3927], ["N", 0.5, 0.0, 0.3927], ["N", 0.6667, 0.3333, 0.3927], ["N", 0.8333, 0.6667, 0.3927], ["N", 0.8333, 0.1667, 0.3927], ["Ga", 0.0, 0.5, 0.3535], ["Ga", 0.1667, 0.8333, 0.3535], ["Ga", 0.0, 0.0, 0.3535], ["Ga", 0.1667, 0.3333, 0.3535], ["Ga", 0.3333, 0.6667, 0.3535], ["Ga", 0.3333, 0.1667, 0.3535], ["Ga", 0.5, 0.5, 0.3535], ["Ga", 0.6667, 0.8333, 0.3535], ["Ga", 0.5, 0.0, 0.3535], ["Ga", 0.6667, 0.3333, 0.3535], ["Ga", 0.8333, 0.6667, 0.3535], ["Ga", 0.8333, 0.1667, 0.3535], ["N", 0.1667, 0.6667, 0.3407], ["N", 0.3333, 1.0, 0.3407], ["N", 0.1667, 0.1667, 0.3407], ["N", 0.3333, 0.5, 0.3407], ["N", 0.5, 0.8333, 0.3407], ["N", 0.5, 0.3333, 0.3407], ["N", 0.6667, 0.6667, 0.3407], ["N", 0.8333, 1.0, 0.3407], ["N", 0.6667, 0.1667, 0.3407], ["N", 0.8333, 0.5, 0.3407], ["N", 0.0, 0.8333, 0.3407], ["N", 1.0, 0.3333, 0.3407], ["H", 0.3333, 1.0, 0.3203], ["H", 0.1667, 0.1667, 0.3203], ["H", 0.3333, 0.5, 0.3203], ["H", 0.5, 0.8333, 0.3203], ["H", 0.6667, 0.6667, 0.3203], ["H", 0.6667, 0.1667, 0.3203], ["H", 0.8333, 0.5, 0.3203], ["H", 0.0, 0.8333, 0.3203], ["H", 1.0, 0.3333, 0.3203], ["Ga", 0.0007, 0.5187, 0.0004], ["Ga", 0.1451, 0.8075, 0.0022], ["Ga", 0.0128, 0.0035, 0.9965], ["Ga", 0.156, 0.3354, 0.9977], ["Ga", 0.3417, 0.676, 0.9965], ["Ga", 0.3346, 0.164, 0.001], ["Ga", 0.4966, 0.4907, 0.0011], ["Ga", 0.6705, 0.8337, 0.9992], ["Ga", 0.5037, 0.9979, 0.9996], ["Ga", 0.6691, 0.3353, 0.0001], ["Ga", 0.8518, 0.6657, 0.9993], ["Ga", 0.8358, 0.1673, 0.0122], ["N", 0.1768, 0.6631, 0.0146], ["N", 0.3269, 0.9883, 0.0102], ["N", 0.1694, 0.1726, 0.0113], ["N", 0.3317, 0.5011, 0.0104], ["N", 0.5082, 0.8357, 0.0133], ["N", 0.4998, 0.3274, 0.0143], ["N", 0.6725, 0.6637, 0.0095], ["N", 0.8415, 0.0004, 0.0114], ["N", 0.6653, 0.1659, 0.0137], ["N", 0.8286, 0.4955, 0.0151], ["N", 0.9991, 0.8401, 0.0145], ["N", 0.9976, 0.3435, 0.0136], ["Ga", 0.169, 0.6662, 0.0527], ["Ga", 0.332, 0.9979, 0.0513], ["Ga", 0.1666, 0.1674, 0.051], ["Ga", 0.3328, 0.5011, 0.0506], ["Ga", 0.5001, 0.8327, 0.0518], ["Ga", 0.5001, 0.3328, 0.0526], ["Ga", 0.6681, 0.6657, 0.0509], ["Ga", 0.8345, 0.9951, 0.0526], ["Ga", 0.6626, 0.167, 0.0533], ["Ga", 0.8327, 0.4993, 0.0529], ["Ga", 0.9996, 0.8343, 0.0526], ["Ga", 0.0045, 0.3393, 0.0532], ["N", 0.0, 0.5, 0.0648], ["N", 0.1667, 0.8333, 0.0648], ["N", 0.0, 0.0, 0.0648], ["N", 0.1667, 0.3333, 0.0648], ["N", 0.3333, 0.6667, 0.0648], ["N", 0.3333, 0.1667, 0.0648], ["N", 0.5, 0.5, 0.0648], ["N", 0.6667, 0.8333, 0.0648], ["N", 0.5, 0.0, 0.0648], ["N", 0.6667, 0.3333, 0.0648], ["N", 0.8333, 0.6667, 0.0648], ["N", 0.8333, 0.1667, 0.0648], ["Ga", 0.0, 0.5, 0.1039], ["Ga", 0.1667, 0.8333, 0.1039], ["Ga", 0.0, 0.0, 0.1039], ["Ga", 0.1667, 0.3333, 0.1039], ["Ga", 0.3333, 0.6667, 0.1039], ["Ga", 0.3333, 0.1667, 0.1039], ["Ga", 0.5, 0.5, 0.1039], ["Ga", 0.6667, 0.8333, 0.1039], ["Ga", 0.5, 0.0, 0.1039], ["Ga", 0.6667, 0.3333, 0.1039], ["Ga", 0.8333, 0.6667, 0.1039], ["Ga", 0.8333, 0.1667, 0.1039], ["N", 0.1667, 0.6667, 0.1167], ["N", 0.3333, 1.0, 0.1167], ["N", 0.1667, 0.1667, 0.1167], ["N", 0.3333, 0.5, 0.1167], ["N", 0.5, 0.8333, 0.1167], ["N", 0.5, 0.3333, 0.1167], ["N", 0.6667, 0.6667, 0.1167], ["N", 0.8333, 1.0, 0.1167], ["N", 0.6667, 0.1667, 0.1167], ["N", 0.8333, 0.5, 0.1167], ["N", 0.0, 0.8333, 0.1167], ["N", 1.0, 0.3333, 0.1167], ["Ga", 0.1667, 0.6667, 0.1559], ["Ga", 0.3333, 1.0, 0.1559], ["Ga", 0.1667, 0.1667, 0.1559], ["Ga", 0.3333, 0.5, 0.1559], ["Ga", 0.5, 0.8333, 0.1559], ["Ga", 0.5, 0.3333, 0.1559], ["Ga", 0.6667, 0.6667, 0.1559], ["Ga", 0.8333, 1.0, 0.1559], ["Ga", 0.6667, 0.1667, 0.1559], ["Ga", 0.8333, 0.5, 0.1559], ["Ga", 0.0, 0.8333, 0.1559], ["Ga", 1.0, 0.3333, 0.1559], ["N", 0.0, 0.5, 0.1687], ["N", 0.1667, 0.8333, 0.1687], ["N", 0.0, 0.0, 0.1687], ["N", 0.1667, 0.3333, 0.1687], ["N", 0.3333, 0.6667, 0.1687], ["N", 0.3333, 0.1667, 0.1687], ["N", 0.5, 0.5, 0.1687], ["N", 0.6667, 0.8333, 0.1687], ["N", 0.5, 0.0, 0.1687], ["N", 0.6667, 0.3333, 0.1687], ["N", 0.8333, 0.6667, 0.1687], ["N", 0.8333, 0.1667, 0.1687], ["Ga", 0.0, 0.5, 0.2079], ["Ga", 0.1667, 0.8333, 0.2079], ["Ga", 0.0, 0.0, 0.2079], ["Ga", 0.1667, 0.3333, 0.2079], ["Ga", 0.3333, 0.6667, 0.2079], ["Ga", 0.3333, 0.1667, 0.2079], ["Ga", 0.5, 0.5, 0.2079], ["Ga", 0.6667, 0.8333, 0.2079], ["Ga", 0.5, 0.0, 0.2079], ["Ga", 0.6667, 0.3333, 0.2079], ["Ga", 0.8333, 0.6667, 0.2079], ["Ga", 0.8333, 0.1667, 0.2079], ["N", 0.1667, 0.6667, 0.2207], ["N", 0.3333, 1.0, 0.2207], ["N", 0.1667, 0.1667, 0.2207], ["N", 0.3333, 0.5, 0.2207], ["N", 0.5, 0.8333, 0.2207], ["N", 0.5, 0.3333, 0.2207], ["N", 0.6667, 0.6667, 0.2207], ["N", 0.8333, 1.0, 0.2207], ["N", 0.6667, 0.1667, 0.2207], ["N", 0.8333, 0.5, 0.2207], ["N", 0.0, 0.8333, 0.2207], ["N", 1.0, 0.3333, 0.2207], ["H", 0.3333, 1.0, 0.2411], ["H", 0.1667, 0.1667, 0.2411], ["H", 0.3333, 0.5, 0.2411], ["H", 0.5, 0.8333, 0.2411], ["H", 0.6667, 0.6667, 0.2411], ["H", 0.6667, 0.1667, 0.2411], ["H", 0.8333, 0.5, 0.2411], ["H", 0.0, 0.8333, 0.2411], ["H", 1.0, 0.3333, 0.2411], ["N", 0.1252, 0.8071, 0.6019], ["Sr", 0.2768, 0.1322, 0.6133], ["O", 0.3678, 0.1688, 0.9634], ["N", 0.9349, 0.6466, 0.6886], ["O", 0.0452, 0.9906, 0.9603], ["O", 0.4582, 0.9671, 0.7648], ["Si", 0.6708, 0.7058, 0.613], ["O", 0.2903, 0.9731, 0.8963], ["N", 0.5696, 0.6373, 0.8334], ["N", 0.0017, 0.6656, 0.974], ["Si", 0.7389, 0.7484, 0.8217], ["N", 0.594, 0.325, 0.864], ["Sr", 0.4146, 0.4415, 0.7351], ["O", 0.7321, 0.2908, 0.7268], ["O", 0.6747, 0.121, 0.857], ["Si", 0.0705, 0.0295, 0.7319], ["Si", 0.9948, 0.315, 0.6081], ["Sr", 0.8579, 0.0106, 0.629], ["Si", 0.9899, 0.9751, 0.8581], ["Sr", 0.3425, 0.098, 0.7579], ["Sr", 0.2296, 0.2713, 0.9354], ["O", 0.2534, 0.7038, 0.6381], ["O", 0.4239, 0.7539, 0.811], ["O", 0.5385, 0.5495, 0.5988], ["Sr", 0.6021, 0.0145, 0.8056], ["O", 0.0015, 0.4609, 0.5995], ["O", 0.1378, 0.3186, 0.5974], ["N", 0.0488, 0.9197, 0.7597], ["O", 0.8176, 0.1622, 0.7797], ["Sr", 0.7675, 0.7289, 0.7533], ["Sr", 0.2217, 0.9218, 0.9459], ["N", 0.3697, 0.7321, 0.9601], ["N", 0.3873, 0.839, 0.5909], ["N", 0.5449, 0.8725, 0.9153], ["Sr", 0.5627, 0.422, 0.8055], ["Sr", 0.0389, 0.6802, 0.7341], ["Sr", 0.4654, 0.457, 0.8738], ["Si", 0.6876, 0.4005, 0.7392], ["Si", 0.6868, 0.2719, 0.846], ["O", 0.3468, 0.5436, 0.6967], ["N", 0.6697, 0.3411, 0.9623], ["O", 0.1742, 0.5242, 0.7369], ["Si", 0.9906, 0.8336, 0.6114], ["O", 0.4735, 0.4351, 0.9648], ["Sr", 0.824, 0.2034, 0.9531], ["O", 0.9522, 0.0291, 0.8861], ["O", 0.1059, 0.6349, 0.7933], ["Sr", 0.0517, 0.289, 0.7529], ["Sr", 0.5774, 0.1551, 0.9043], ["Sr", 0.8269, 0.5937, 0.8654], ["O", 0.3494, 0.9732, 0.6343], ["Si", 0.1864, 0.2849, 0.8285], ["Sr", 0.6757, 0.0567, 0.7412], ["Sr", 0.503, 0.7871, 0.6687], ["Sr", 0.8621, 0.5241, 0.9333], ["N", 0.6615, 0.4945, 0.7139], ["Si", 0.7779, 0.5111, 0.6905], ["N", 0.2021, 0.2019, 0.7332], ["Si", 0.5119, 0.315, 0.9528], ["O", 0.5557, 0.0185, 0.9627], ["N", 0.6914, 0.8096, 0.7934], ["Si", 0.2783, 0.8271, 0.6159], ["Sr", 0.1844, 0.8657, 0.6737], ["O", 0.0787, 0.4447, 0.6878], ["Si", 0.1471, 0.8356, 0.8842], ["Sr", 0.8442, 0.8115, 0.6805], ["Sr", 0.8782, 0.3986, 0.7945], ["Sr", 0.5962, 0.061, 0.6171], ["Sr", 0.3202, 0.7162, 0.7667], ["N", 0.6738, 0.8481, 0.5999], ["O", 0.3409, 0.3005, 0.8282], ["O", 0.9905, 0.299, 0.6405], ["Sr", 0.1924, 0.2889, 0.6797], ["O", 0.0814, 0.3052, 0.9636], ["O", 0.1198, 0.2932, 0.8003], ["O", 0.6317, 0.2439, 0.8143], ["N", 0.9025, 0.0348, 0.73], ["Sr", 0.8264, 0.2403, 0.6822], ["O", 0.0107, 0.8863, 0.6429], ["Si", 0.5277, 0.8682, 0.9489], ["O", 0.687, 0.0236, 0.6603], ["O", 0.1784, 0.7148, 0.8727], ["Sr", 0.5866, 0.4246, 0.6354], ["O", 0.8592, 0.39, 0.8445], ["O", 0.0803, 0.9551, 0.7039], ["O", 0.334, 0.317, 0.6432], ["O", 0.6653, 0.849, 0.9614], ["O", 0.8138, 0.5173, 0.7587], ["O", 0.0378, 0.7653, 0.9099], ["O", 0.8514, 0.1792, 0.5971], ["O", 0.4527, 0.5727, 0.7789], ["Sr", 0.8816, 0.8728, 0.9249], ["Sr", 0.2039, 0.6003, 0.8342], ["Sr", 0.0011, 0.5434, 0.6457], ["Sr", 0.3329, 0.5202, 0.6219], ["N", 0.7894, 0.9178, 0.7229], ["O", 0.8458, 0.311, 0.913], ["O", 0.2517, 0.726, 0.7025], ["O", 0.7073, 0.6667, 0.8982], ["N", 0.8268, 0.6967, 0.6034], ["Sr", 0.3399, 0.1131, 0.8533], ["Si", 0.2125, 0.5619, 0.7049], ["Si", 0.5219, 0.6864, 0.8035], ["O", 0.1764, 0.3841, 0.8512], ["Sr", 0.539, 0.6179, 0.9335], ["O", 0.7425, 0.3946, 0.6675], ["O", 0.4873, 0.3153, 0.9208], ["N", 0.0816, 0.8889, 0.8587], ["N", 0.6393, 0.6859, 0.6467], ["Sr", 0.6491, 0.8549, 0.8735], ["O", 0.5435, 0.3312, 0.7574], ["N", 0.8432, 0.8896, 0.8399], ["Sr", 0.0496, 0.8029, 0.805], ["O", 0.0237, 0.9865, 0.597], ["Sr", 0.9297, 0.04, 0.7953], ["Sr", 0.2749, 0.6575, 0.9138], ["Sr", 0.937, 0.2575, 0.8742], ["O", 0.8083, 0.6474, 0.8156], ["O", 0.0889, 0.1189, 0.8394], ["O", 0.3306, 0.4833, 0.9089], ["O", 0.5733, 0.2614, 0.6002]]}, "structure_after_r2scan": {"lattice_angstrom": [[9.567, 5.524, 0.0], [-9.567, 5.524, 0.0], [0.0, 0.0, 49.978]], "sites_fractional": [["Ga", 0.9985, 0.4983, 0.5602], ["Ga", 0.1592, 0.8301, 0.5617], ["Ga", 0.0005, 0.0002, 0.5592], ["Ga", 0.1674, 0.3359, 0.5607], ["Ga", 0.3404, 0.69, 0.5627], ["Ga", 0.3361, 0.1694, 0.5627], ["Ga", 0.5046, 0.5095, 0.5629], ["Ga", 0.6688, 0.8377, 0.5626], ["Ga", 0.479, 0.9758, 0.5603], ["Ga", 0.6594, 0.3265, 0.5662], ["Ga", 0.8287, 0.6663, 0.5635], ["Ga", 0.8319, 0.165, 0.5599], ["N", 0.1638, 0.6658, 0.5486], ["N", 0.3259, 0.9975, 0.5479], ["N", 0.1676, 0.1704, 0.5484], ["N", 0.3343, 0.5098, 0.5516], ["N", 0.5069, 0.8323, 0.5456], ["N", 0.5024, 0.3399, 0.5498], ["N", 0.6682, 0.6696, 0.5485], ["N", 0.8355, 0.0025, 0.548], ["N", 0.6565, 0.157, 0.5512], ["N", 0.8279, 0.496, 0.551], ["N", 0.9945, 0.8299, 0.5479], ["N", 0.9987, 0.3322, 0.5476], ["Ga", 0.1669, 0.6669, 0.5096], ["Ga", 0.3322, 0.9998, 0.5093], ["Ga", 0.1673, 0.1671, 0.5093], ["Ga", 0.3347, 0.5027, 0.5106], ["Ga", 0.5015, 0.8331, 0.5082], ["Ga", 0.5009, 0.3348, 0.5105], ["Ga", 0.6673, 0.6675, 0.5099], ["Ga", 0.8328, 0.9995, 0.5093], ["Ga", 0.6643, 0.1654, 0.5106], ["Ga", 0.8313, 0.4995, 0.5108], ["Ga", 0.999, 0.8319, 0.5093], ["Ga", 0.0, 0.3331, 0.5089], ["N", 0.0, 0.5, 0.4966], ["N", 0.1667, 0.8333, 0.4966], ["N", 0.0, 0.0, 0.4966], ["N", 0.1667, 0.3333, 0.4966], ["N", 0.3333, 0.6667, 0.4966], ["N", 0.3333, 0.1667, 0.4966], ["N", 0.5, 0.5, 0.4966], ["N", 0.6667, 0.8333, 0.4966], ["N", 0.5, 0.0, 0.4966], ["N", 0.6667, 0.3333, 0.4966], ["N", 0.8333, 0.6667, 0.4966], ["N", 0.8333, 0.1667, 0.4966], ["Ga", 0.0, 0.5, 0.4575], ["Ga", 0.1667, 0.8333, 0.4575], ["Ga", 0.0, 0.0, 0.4575], ["Ga", 0.1667, 0.3333, 0.4575], ["Ga", 0.3333, 0.6667, 0.4575], ["Ga", 0.3333, 0.1667, 0.4575], ["Ga", 0.5, 0.5, 0.4575], ["Ga", 0.6667, 0.8333, 0.4575], ["Ga", 0.5, 0.0, 0.4575], ["Ga", 0.6667, 0.3333, 0.4575], ["Ga", 0.8333, 0.6667, 0.4575], ["Ga", 0.8333, 0.1667, 0.4575], ["N", 0.1667, 0.6667, 0.4447], ["N", 0.3333, 1.0, 0.4447], ["N", 0.1667, 0.1667, 0.4447], ["N", 0.3333, 0.5, 0.4447], ["N", 0.5, 0.8333, 0.4447], ["N", 0.5, 0.3333, 0.4447], ["N", 0.6667, 0.6667, 0.4447], ["N", 0.8333, 1.0, 0.4447], ["N", 0.6667, 0.1667, 0.4447], ["N", 0.8333, 0.5, 0.4447], ["N", 0.0, 0.8333, 0.4447], ["N", 1.0, 0.3333, 0.4447], ["Ga", 0.1667, 0.6667, 0.4055], ["Ga", 0.3333, 1.0, 0.4055], ["Ga", 0.1667, 0.1667, 0.4055], ["Ga", 0.3333, 0.5, 0.4055], ["Ga", 0.5, 0.8333, 0.4055], ["Ga", 0.5, 0.3333, 0.4055], ["Ga", 0.6667, 0.6667, 0.4055], ["Ga", 0.8333, 1.0, 0.4055], ["Ga", 0.6667, 0.1667, 0.4055], ["Ga", 0.8333, 0.5, 0.4055], ["Ga", 0.0, 0.8333, 0.4055], ["Ga", 1.0, 0.3333, 0.4055], ["N", 0.0, 0.5, 0.3927], ["N", 0.1667, 0.8333, 0.3927], ["N", 0.0, 0.0, 0.3927], ["N", 0.1667, 0.3333, 0.3927], ["N", 0.3333, 0.6667, 0.3927], ["N", 0.3333, 0.1667, 0.3927], ["N", 0.5, 0.5, 0.3927], ["N", 0.6667, 0.8333, 0.3927], ["N", 0.5, 0.0, 0.3927], ["N", 0.6667, 0.3333, 0.3927], ["N", 0.8333, 0.6667, 0.3927], ["N", 0.8333, 0.1667, 0.3927], ["Ga", 0.0, 0.5, 0.3535], ["Ga", 0.1667, 0.8333, 0.3535], ["Ga", 0.0, 0.0, 0.3535], ["Ga", 0.1667, 0.3333, 0.3535], ["Ga", 0.3333, 0.6667, 0.3535], ["Ga", 0.3333, 0.1667, 0.3535], ["Ga", 0.5, 0.5, 0.3535], ["Ga", 0.6667, 0.8333, 0.3535], ["Ga", 0.5, 0.0, 0.3535], ["Ga", 0.6667, 0.3333, 0.3535], ["Ga", 0.8333, 0.6667, 0.3535], ["Ga", 0.8333, 0.1667, 0.3535], ["N", 0.1667, 0.6667, 0.3407], ["N", 0.3333, 1.0, 0.3407], ["N", 0.1667, 0.1667, 0.3407], ["N", 0.3333, 0.5, 0.3407], ["N", 0.5, 0.8333, 0.3407], ["N", 0.5, 0.3333, 0.3407], ["N", 0.6667, 0.6667, 0.3407], ["N", 0.8333, 1.0, 0.3407], ["N", 0.6667, 0.1667, 0.3407], ["N", 0.8333, 0.5, 0.3407], ["N", 0.0, 0.8333, 0.3407], ["N", 1.0, 0.3333, 0.3407], ["H", 0.3333, 1.0, 0.3203], ["H", 0.1667, 0.1667, 0.3203], ["H", 0.3333, 0.5, 0.3203], ["H", 0.5, 0.8333, 0.3203], ["H", 0.6667, 0.6667, 0.3203], ["H", 0.6667, 0.1667, 0.3203], ["H", 0.8333, 0.5, 0.3203], ["H", 0.0, 0.8333, 0.3203], ["H", 1.0, 0.3333, 0.3203], ["Ga", 0.0029, 0.5214, 0.0], ["Ga", 0.1472, 0.8093, 0.0011], ["Ga", 0.0119, 0.002, 0.9959], ["Ga", 0.1578, 0.3348, 0.9963], ["Ga", 0.3423, 0.6777, 0.9956], ["Ga", 0.3346, 0.1659, 0.0003], ["Ga", 0.4987, 0.4939, 0.0011], ["Ga", 0.6706, 0.8319, 0.9993], ["Ga", 0.5065, 0.9981, 0.9987], ["Ga", 0.6681, 0.3362, 0.9991], ["Ga", 0.8544, 0.6675, 0.9994], ["Ga", 0.8366, 0.1674, 0.0103], ["N", 0.1786, 0.665, 0.0145], ["N", 0.3296, 0.9905, 0.0095], ["N", 0.1689, 0.1718, 0.0111], ["N", 0.332, 0.5018, 0.0102], ["N", 0.5088, 0.836, 0.0131], ["N", 0.4999, 0.3285, 0.0141], ["N", 0.6746, 0.6647, 0.0104], ["N", 0.8414, 0.0001, 0.0114], ["N", 0.6664, 0.1671, 0.0132], ["N", 0.8292, 0.4953, 0.0148], ["N", 0.0017, 0.8412, 0.0146], ["N", 0.999, 0.3437, 0.0127], ["Ga", 0.1692, 0.6666, 0.0524], ["Ga", 0.3322, 0.9979, 0.0507], ["Ga", 0.1666, 0.1675, 0.0506], ["Ga", 0.3322, 0.5011, 0.0502], ["Ga", 0.4998, 0.8327, 0.0515], ["Ga", 0.5001, 0.3328, 0.0523], ["Ga", 0.6685, 0.6659, 0.0508], ["Ga", 0.8347, 0.9958, 0.0521], ["Ga", 0.6632, 0.1671, 0.0527], ["Ga", 0.8325, 0.4992, 0.0526], ["Ga", 0.9999, 0.8345, 0.0525], ["Ga", 0.0042, 0.3391, 0.0524], ["N", 0.0, 0.5, 0.0648], ["N", 0.1667, 0.8333, 0.0648], ["N", 0.0, 0.0, 0.0648], ["N", 0.1667, 0.3333, 0.0648], ["N", 0.3333, 0.6667, 0.0648], ["N", 0.3333, 0.1667, 0.0648], ["N", 0.5, 0.5, 0.0648], ["N", 0.6667, 0.8333, 0.0648], ["N", 0.5, 0.0, 0.0648], ["N", 0.6667, 0.3333, 0.0648], ["N", 0.8333, 0.6667, 0.0648], ["N", 0.8333, 0.1667, 0.0648], ["Ga", 0.0, 0.5, 0.1039], ["Ga", 0.1667, 0.8333, 0.1039], ["Ga", 0.0, 0.0, 0.1039], ["Ga", 0.1667, 0.3333, 0.1039], ["Ga", 0.3333, 0.6667, 0.1039], ["Ga", 0.3333, 0.1667, 0.1039], ["Ga", 0.5, 0.5, 0.1039], ["Ga", 0.6667, 0.8333, 0.1039], ["Ga", 0.5, 0.0, 0.1039], ["Ga", 0.6667, 0.3333, 0.1039], ["Ga", 0.8333, 0.6667, 0.1039], ["Ga", 0.8333, 0.1667, 0.1039], ["N", 0.1667, 0.6667, 0.1167], ["N", 0.3333, 1.0, 0.1167], ["N", 0.1667, 0.1667, 0.1167], ["N", 0.3333, 0.5, 0.1167], ["N", 0.5, 0.8333, 0.1167], ["N", 0.5, 0.3333, 0.1167], ["N", 0.6667, 0.6667, 0.1167], ["N", 0.8333, 1.0, 0.1167], ["N", 0.6667, 0.1667, 0.1167], ["N", 0.8333, 0.5, 0.1167], ["N", 0.0, 0.8333, 0.1167], ["N", 1.0, 0.3333, 0.1167], ["Ga", 0.1667, 0.6667, 0.1559], ["Ga", 0.3333, 1.0, 0.1559], ["Ga", 0.1667, 0.1667, 0.1559], ["Ga", 0.3333, 0.5, 0.1559], ["Ga", 0.5, 0.8333, 0.1559], ["Ga", 0.5, 0.3333, 0.1559], ["Ga", 0.6667, 0.6667, 0.1559], ["Ga", 0.8333, 1.0, 0.1559], ["Ga", 0.6667, 0.1667, 0.1559], ["Ga", 0.8333, 0.5, 0.1559], ["Ga", 0.0, 0.8333, 0.1559], ["Ga", 1.0, 0.3333, 0.1559], ["N", 0.0, 0.5, 0.1687], ["N", 0.1667, 0.8333, 0.1687], ["N", 0.0, 0.0, 0.1687], ["N", 0.1667, 0.3333, 0.1687], ["N", 0.3333, 0.6667, 0.1687], ["N", 0.3333, 0.1667, 0.1687], ["N", 0.5, 0.5, 0.1687], ["N", 0.6667, 0.8333, 0.1687], ["N", 0.5, 0.0, 0.1687], ["N", 0.6667, 0.3333, 0.1687], ["N", 0.8333, 0.6667, 0.1687], ["N", 0.8333, 0.1667, 0.1687], ["Ga", 0.0, 0.5, 0.2079], ["Ga", 0.1667, 0.8333, 0.2079], ["Ga", 0.0, 0.0, 0.2079], ["Ga", 0.1667, 0.3333, 0.2079], ["Ga", 0.3333, 0.6667, 0.2079], ["Ga", 0.3333, 0.1667, 0.2079], ["Ga", 0.5, 0.5, 0.2079], ["Ga", 0.6667, 0.8333, 0.2079], ["Ga", 0.5, 0.0, 0.2079], ["Ga", 0.6667, 0.3333, 0.2079], ["Ga", 0.8333, 0.6667, 0.2079], ["Ga", 0.8333, 0.1667, 0.2079], ["N", 0.1667, 0.6667, 0.2207], ["N", 0.3333, 1.0, 0.2207], ["N", 0.1667, 0.1667, 0.2207], ["N", 0.3333, 0.5, 0.2207], ["N", 0.5, 0.8333, 0.2207], ["N", 0.5, 0.3333, 0.2207], ["N", 0.6667, 0.6667, 0.2207], ["N", 0.8333, 1.0, 0.2207], ["N", 0.6667, 0.1667, 0.2207], ["N", 0.8333, 0.5, 0.2207], ["N", 0.0, 0.8333, 0.2207], ["N", 1.0, 0.3333, 0.2207], ["H", 0.3333, 1.0, 0.2411], ["H", 0.1667, 0.1667, 0.2411], ["H", 0.3333, 0.5, 0.2411], ["H", 0.5, 0.8333, 0.2411], ["H", 0.6667, 0.6667, 0.2411], ["H", 0.6667, 0.1667, 0.2411], ["H", 0.8333, 0.5, 0.2411], ["H", 0.0, 0.8333, 0.2411], ["H", 1.0, 0.3333, 0.2411], ["N", 0.1229, 0.813, 0.5998], ["Sr", 0.239, 0.1167, 0.6215], ["O", 0.3643, 0.1766, 0.9628], ["N", 0.943, 0.6432, 0.6863], ["O", 0.0379, 0.9825, 0.9599], ["O", 0.4808, 0.9788, 0.758], ["Si", 0.6709, 0.7063, 0.6135], ["O", 0.3172, 0.9948, 0.8938], ["N", 0.5771, 0.6629, 0.8365], ["N", 0.0058, 0.6692, 0.9741], ["Si", 0.7539, 0.7813, 0.8287], ["N", 0.603, 0.3447, 0.861], ["Sr", 0.4256, 0.4403, 0.7365], ["O", 0.7723, 0.3343, 0.7293], ["O", 0.6822, 0.1393, 0.8566], ["Si", 0.0628, 0.0245, 0.7304], ["Si", 0.0021, 0.3264, 0.6085], ["Sr", 0.8495, 0.0072, 0.6297], ["Si", 0.0117, 0.0006, 0.8609], ["Sr", 0.3432, 0.0923, 0.7553], ["Sr", 0.2153, 0.2616, 0.9291], ["O", 0.2228, 0.7001, 0.6375], ["O", 0.4347, 0.7673, 0.808], ["O", 0.533, 0.5528, 0.6004], ["Sr", 0.609, 0.0303, 0.7998], ["O", 0.0034, 0.4652, 0.5971], ["O", 0.1462, 0.3304, 0.5988], ["N", 0.0344, 0.9093, 0.7575], ["O", 0.8319, 0.1686, 0.7762], ["Sr", 0.7564, 0.7506, 0.7544], ["Sr", 0.226, 0.929, 0.944], ["N", 0.3698, 0.7368, 0.9593], ["N", 0.3842, 0.8364, 0.5912], ["N", 0.5596, 0.8675, 0.915], ["Sr", 0.5909, 0.447, 0.8047], ["Sr", 0.0198, 0.6797, 0.7354], ["Sr", 0.4491, 0.4564, 0.8692], ["Si", 0.6993, 0.4189, 0.7423], ["Si", 0.6996, 0.29, 0.8444], ["O", 0.3438, 0.5598, 0.6859], ["N", 0.666, 0.3403, 0.9611], ["O", 0.2674, 0.5251, 0.7371], ["Si", 0.9875, 0.8358, 0.61], ["O", 0.4834, 0.4482, 0.9651], ["Sr", 0.8246, 0.2229, 0.9509], ["O", 0.0228, 0.0838, 0.8895], ["O", 0.1119, 0.6377, 0.787], ["Sr", 0.0585, 0.3049, 0.7477], ["Sr", 0.5818, 0.191, 0.9016], ["Sr", 0.8419, 0.605, 0.8673], ["O", 0.3452, 0.9729, 0.634], ["Si", 0.1932, 0.299, 0.8271], ["Sr", 0.701, 0.0792, 0.7359], ["Sr", 0.5687, 0.8065, 0.6806], ["Sr", 0.8648, 0.5479, 0.9324], ["N", 0.6863, 0.5222, 0.7173], ["Si", 0.7825, 0.5171, 0.6917], ["N", 0.1965, 0.1968, 0.7346], ["Si", 0.5092, 0.3227, 0.9525], ["O", 0.5667, 0.0175, 0.9625], ["N", 0.7167, 0.8475, 0.7996], ["Si", 0.271, 0.8281, 0.6154], ["Sr", 0.1964, 0.8464, 0.6755], ["O", 0.0782, 0.4138, 0.701], ["Si", 0.1759, 0.8546, 0.8817], ["Sr", 0.8756, 0.8278, 0.6818], ["Sr", 0.8935, 0.3979, 0.7928], ["Sr", 0.5929, 0.066, 0.619], ["Sr", 0.3372, 0.7309, 0.7625], ["N", 0.6737, 0.8483, 0.5997], ["O", 0.3492, 0.3184, 0.8254], ["O", 0.9989, 0.3303, 0.641], ["Sr", 0.1812, 0.2616, 0.6846], ["O", 0.0847, 0.3033, 0.9623], ["O", 0.1226, 0.3161, 0.8002], ["O", 0.6533, 0.2614, 0.8125], ["N", 0.9041, 0.0296, 0.7211], ["Sr", 0.845, 0.2642, 0.6807], ["O", 0.0187, 0.8896, 0.6414], ["Si", 0.5338, 0.8651, 0.9485], ["O", 0.6953, 0.0416, 0.6605], ["O", 0.2173, 0.7439, 0.868], ["Sr", 0.5768, 0.418, 0.6358], ["O", 0.8728, 0.4058, 0.8438], ["O", 0.111, 0.9669, 0.7033], ["O", 0.332, 0.3166, 0.6482], ["O", 0.6628, 0.8374, 0.9619], ["O", 0.8012, 0.5286, 0.7658], ["O", 0.0776, 0.7689, 0.9081], ["O", 0.8622, 0.1839, 0.5979], ["O", 0.5068, 0.602, 0.7796], ["Sr", 0.8735, 0.8913, 0.9224], ["Sr", 0.2131, 0.6085, 0.8297], ["Sr", 0.9668, 0.5582, 0.6378], ["Sr", 0.3329, 0.531, 0.6333], ["N", 0.7604, 0.9031, 0.7166], ["O", 0.8546, 0.3324, 0.9109], ["O", 0.2315, 0.7049, 0.7104], ["O", 0.7519, 0.6541, 0.9082], ["N", 0.8256, 0.6946, 0.6027], ["Sr", 0.3495, 0.1202, 0.8464], ["Si", 0.2287, 0.5556, 0.7069], ["Si", 0.5461, 0.7113, 0.805], ["O", 0.1893, 0.398, 0.8507], ["Sr", 0.5412, 0.6117, 0.93], ["O", 0.725, 0.3936, 0.6697], ["O", 0.4808, 0.3263, 0.9207], ["N", 0.0967, 0.9069, 0.8586], ["N", 0.6576, 0.6993, 0.6475], ["Sr", 0.6095, 0.8897, 0.8676], ["O", 0.5456, 0.3259, 0.7565], ["N", 0.8417, 0.9109, 0.8513], ["Sr", 0.0528, 0.8034, 0.8023], ["O", 0.0099, 0.9848, 0.5965], ["Sr", 0.9521, 0.0589, 0.7925], ["Sr", 0.2673, 0.6571, 0.9128], ["Sr", 0.9488, 0.2709, 0.873], ["O", 0.8248, 0.6834, 0.8221], ["O", 0.0951, 0.13, 0.8372], ["O", 0.3241, 0.4837, 0.9067], ["O", 0.6386, 0.2979, 0.6025]]}, "definitions": "The barrier for holes is the channel's valence edge less the insulator's, and that for electrons is the insulator's conduction edge less the channel's. By our own rule, the glass's valence edge passes over one filled level for every 20 anions, which in oxides usually puts it 0.2 to 0.7 eV under the highest, and with nitrogen can put it further. Its conduction edge passes over up to as many empty levels that are spread over fewer than ten atoms.", "notes_on_the_results": {"why_null": "Most of this design's stacks have no gap, so charge can cross their interfaces and pin the line-up. The mean barriers are left null, as are those of each stack with no gap."}, "run_times": ["r²SCAN and HSE06 on the channel's crystal (4 atoms): 11 s on 16 vCPUs (Intel Xeon).", "melt, quench and vibrations of the glass with PET-MAD, 6 runs (113 atoms): 2,794 to 3,001 s each on 4 vCPUs (AMD EPYC).", "r²SCAN relaxation of the glass in the DFT code, 6 runs (113 atoms): 117 to 831 s each on 16 vCPUs (AMD EPYC, Intel Xeon).", "levels of the glass in the DFT code, once with HSE06 and twice with dielectric-dependent PBE0, 6 runs (113 atoms): 263 to 908 s each on 16 vCPUs (AMD EPYC, Intel Xeon).", "melt and quench of the insulator on the channel with PET-MAD, 10 runs (289 atoms): 838 to 3,584 s each on 16 vCPUs (AMD EPYC, Intel Xeon).", "r²SCAN relaxation of the stack in the DFT code, 10 runs (379 atoms): 391 to 1,205 s each on 16 vCPUs (AMD EPYC, Intel Xeon)."]}